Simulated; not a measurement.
{"formula": "OsSbTe", "space_group": "P2_1/c", "property": "phonon spectrum", "method": {"name": "harmonic phonons by finite displacements in r²SCAN", "program": "The DFT code for the forces and phonopy 4.13 for the interpolation, with our own scripts for the force constants and sums", "known_error": "In our tests of r²SCAN on insulators without moments, the highest optical frequency at Γ, without any longitudinal shift, was typically 1.3% from the measured one (91 crystals) and the entropy at 298 K 1.2% (62), with nine in ten within about 6 and 4%, but one soft polar mode was 30% too low."}, "notes": ["The force constants are from frozen waves at 8 distinct wavevectors, on a superlattice that is at least 13 Å across.", "The LO–TO splitting is from Born charges and ε∞ found by perturbation theory with r²SCAN.", "The optical frequencies at Γ are without the shift of the longitudinal modes.", "The sums over the modes are given whether or not the crystal survives to each temperature, and leave out anharmonicity and thermal expansion.", "An instability between the calculated wavevectors could be missed, as could a weak one to a uniform strain.", "The Debye temperature is that of a Debye spectrum with the same mean frequency, and can lie far from the usual one, which rests on the sound waves.", "The dispersion's lines are in the reciprocal axes of the conventional cell, and run from Γ up to the wave that doubles the primitive cell. A point with * is interpolated, which is least sure for the lowest branches, and can make a real mode imaginary. At ζ = 0 the longitudinal modes have their shift for that direction.", "Wavevectors q are in the reciprocal axes of the conventional cell.", "The values leave out spin–orbit coupling."], "caution": "The crystal's structure or ground state is in some doubt; see the notes after the results.", "values": {"has_imaginary_modes": false, "highest_frequency_cm-1": 249, "optical_frequencies_at_gamma_cm-1": [85, 86, 105, 106, 110, 116, 140, 143, 144, 146, 148, 150, 154, 159, 166, 170, 171, 172, 173, 179, 183, 183, 184, 190, 190, 192, 195, 196, 202, 216, 230, 232, 235], "highest_longitudinal_frequency_at_gamma_cm-1": 249, "frequencies_at_zone_boundary_cm-1": {"q = (1/2, 0, 0)": [59, 66, 67, 73, 108, 115, 118, 119, 120, 123, 124, 135, 137, 140, 142, 144, 160, 163, 166, 173, 176, 179, 184, 186, 188, 189, 192, 196, 199, 202, 202, 202, 226, 230, 236, 236], "q = (0, 0, 1/2)": [62, 62, 69, 69, 111, 111, 118, 118, 119, 119, 132, 132, 135, 135, 145, 145, 167, 167, 173, 173, 180, 180, 183, 183, 186, 186, 190, 190, 196, 196, 211, 211, 224, 224, 238, 238], "q = (0, 1/2, 0)": [63, 63, 77, 77, 107, 107, 109, 109, 118, 118, 126, 126, 143, 143, 148, 148, 150, 150, 175, 175, 179, 179, 185, 185, 192, 192, 195, 195, 199, 199, 203, 203, 224, 224, 238, 238], "q = (1/2, 0, 1/2)": [77, 77, 88, 88, 101, 101, 115, 115, 125, 125, 132, 132, 134, 134, 145, 145, 154, 154, 173, 173, 177, 177, 184, 184, 187, 187, 192, 192, 196, 196, 204, 204, 225, 225, 242, 242], "q = (1/2, 1/2, 1/2)": [81, 81, 89, 89, 105, 105, 109, 109, 119, 119, 133, 133, 142, 142, 149, 149, 160, 160, 166, 166, 176, 176, 188, 188, 189, 189, 192, 192, 199, 199, 207, 207, 224, 224, 235, 235], "q = (0, 1/2, 1/2)": [87, 87, 91, 91, 105, 105, 105, 105, 117, 117, 124, 124, 140, 140, 140, 140, 166, 166, 167, 167, 184, 184, 185, 185, 190, 190, 193, 193, 202, 202, 211, 211, 226, 226, 232, 232], "q = (1/2, 1/2, 0)": [91, 91, 92, 92, 100, 100, 105, 105, 120, 120, 129, 129, 130, 130, 144, 144, 162, 162, 169, 169, 182, 182, 187, 187, 191, 191, 195, 195, 204, 204, 207, 207, 223, 223, 235, 235]}, "dispersion_cm-1": {"(ζ, 0, 0)": {"ζ = 0": [0, 0, 0, 85, 86, 105, 106, 110, 116, 140, 143, 146, 146, 148, 150, 154, 159, 166, 170, 171, 172, 173, 180, 183, 183, 184, 189, 192, 195, 197, 202, 216, 219, 232, 235, 240], "ζ = 1/4*": [34, 37, 63, 84, 88, 101, 111, 116, 118, 134, 136, 138, 146, 148, 152, 152, 156, 158, 167, 171, 173, 181, 183, 184, 187, 188, 189, 195, 195, 197, 203, 209, 224, 231, 236, 238], "ζ = 1/2": [59, 66, 67, 73, 108, 115, 118, 119, 120, 123, 124, 135, 137, 140, 142, 144, 160, 163, 166, 173, 176, 179, 184, 186, 188, 189, 192, 196, 199, 202, 202, 202, 226, 230, 236, 236]}, "(0, ζ, 0)": {"ζ = 0": [0, 0, 0, 85, 86, 105, 106, 110, 120, 140, 144, 146, 146, 148, 150, 154, 159, 166, 171, 172, 172, 177, 179, 183, 184, 186, 189, 190, 195, 197, 199, 202, 216, 230, 235, 247], "ζ = 1/4*": [32, 42, 64, 88, 93, 95, 107, 110, 112, 136, 137, 142, 144, 147, 147, 149, 157, 158, 169, 174, 174, 181, 182, 186, 189, 189, 191, 191, 197, 198, 201, 203, 218, 229, 235, 244], "ζ = 1/2": [63, 63, 77, 77, 107, 107, 109, 109, 118, 118, 126, 126, 143, 143, 148, 148, 150, 150, 175, 175, 179, 179, 185, 185, 192, 192, 195, 195, 199, 199, 203, 203, 224, 224, 238, 238]}, "(0, 0, ζ)": {"ζ = 0": [0, 0, 0, 85, 86, 105, 106, 110, 116, 140, 143, 146, 146, 148, 150, 155, 159, 167, 170, 171, 172, 173, 180, 183, 184, 187, 189, 192, 195, 197, 202, 210, 216, 232, 235, 244], "ζ = 1/4*": [35, 38, 64, 80, 87, 107, 109, 110, 119, 132, 140, 140, 142, 147, 150, 152, 160, 160, 173, 173, 177, 177, 181, 183, 186, 187, 190, 192, 193, 197, 207, 210, 219, 230, 236, 242], "ζ = 1/2": [62, 62, 69, 69, 111, 111, 118, 118, 119, 119, 132, 132, 135, 135, 145, 145, 167, 167, 173, 173, 180, 180, 183, 183, 186, 186, 190, 190, 196, 196, 211, 211, 224, 224, 238, 238]}}, "density_of_states": {"bin_width_cm-1": 20, "percent_of_modes": [0, 0, 1, 4, 8, 11, 12, 11, 11, 24, 7, 10, 1]}, "mean_frequency_cm-1": 158, "mean_frequency_by_element_cm-1": {"Os": 152, "Sb": 155, "Te": 166}, "debye_temperature_of_the_mean_frequency_K": 303, "widest_gap_cm-1": 0, "zero_point_energy_meV_per_atom": 29.4, "vibrational_free_energy_meV_per_atom": {"50 K": 29, "100 K": 26, "200 K": 7, "298 K": -23, "600 K": -158, "1000 K": -397}, "vibrational_entropy_J_per_K_mol_atoms": {"50 K": 2.8, "100 K": 10.9, "200 K": 24.6, "298 K": 33.8, "600 K": 50.7, "1000 K": 63.4}, "isochoric_heat_capacity_J_per_K_mol_atoms": {"50 K": 6.8, "100 K": 16.4, "200 K": 22.3, "298 K": 23.7, "600 K": 24.6, "1000 K": 24.8}, "isochoric_specific_heat_at_298_K_J_per_g_K": 0.162, "mean_on_site_force_constant_N_per_m": {"Os": 286, "Sb": 185, "Te": 228}, "rms_displacement_along_one_axis_at_298_K_Å": {"Os": 0.053, "Sb": 0.061, "Te": 0.059}, "rms_displacement_along_one_axis_at_0_K_Å": {"Os": 0.026, "Sb": 0.032, "Te": 0.03}, "rms_displacement_by_axis_at_298_K_Å": {"Os": {"a": 0.054, "b": 0.052, "c": 0.052}, "Sb": {"a": 0.062, "b": 0.06, "c": 0.063}, "Te": {"a": 0.059, "b": 0.057, "c": 0.058}}}, "structure": {"cell": {"a": 6.663, "b": 6.564, "c": 6.734, "beta": 113.63}, "sites": [["Os", "4e", 0.2238, 0.0009, 0.2051], ["Sb", "4e", 0.3598, 0.1391, 0.6154], ["Te", "4e", 0.1534, 0.6345, 0.318]], "relaxed_in": "r²SCAN", "starting_structure": "a calculated one from the Materials Project"}, "ground_state": {"method": "r²SCAN", "program": "dft", "energy_above_hull_meV_per_atom": 0, "magnetic_order": "none"}, "notes_on_the_results": {"notes": ["The zone's boundary is listed only where a wave doubles the cell. The softest mode there has 42% of its kinetic energy on Os, 37% on Te and 21% on Sb, and moves the atoms mostly along c. Te moves furthest.", "The spectrum has no gap wider than 6 cm⁻¹.", "The remaining notes are on the crystal's structure and ground state.", "Without spin–orbit coupling, a narrow gap in r²SCAN of a compound of Sb, Te, Hg or Tl can be too wide as well as too narrow."]}, "run_times": {"this_property": ["r²SCAN single point, 82 runs: from 13 s (12 atoms, 256 k-points) to 3.8 min (24 atoms, 128 k-points) on 16 vCPUs, summing to 2.5 h.", "r²SCAN DFPT permittivity and Born charges with their ground state (12 atoms, 96 k-points, further k-points of its own for the field's response): 29 s on 16 vCPUs (AMD EPYC).", "phonopy, phonon spectrum and thermal properties from given force constants (12 atoms): 3 s on 4 vCPUs (AMD EPYC).", "phonopy, phonon density of states from given force constants (12 atoms): 2 s on 4 vCPUs (AMD EPYC).", "phonopy, phonon dispersion from given force constants (12 atoms): 1 s on 4 vCPUs (AMD EPYC).", "Together these used 39 vCPU-hours."]}}